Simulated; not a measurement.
{"formula": "KScCrCl6", "space_group": "C2/c", "property": "relaxed structure and formation energy", "method": {"name": "r²SCAN+U+rVV10 (U = 1 eV on Cr)", "program": "dft", "known_error": "On oxides and halides with a U in our tests, it missed measured formation enthalpies by 0.03 eV per atom and volumes by 2% on average. Its competing phases and elements may have used any of our builds. Put on one zero, their energies agreed within 0.13 meV per atom in nine of ten, but about one magnetic run in fifty ended in another state."}, "notes": ["A learned potential took the relaxation's first steps, and DFT finished it. No distortion of lower symmetry was looked for, except any that an order of spins or orbitals brings, so the crystal may be unstable against one.", "The hull is built from a list of measured and predicted phases of these elements, in the same method. Most of those were relaxed by a learned potential and then loosely by DFT, which in a few left the potential's cell as it was.", "The energies of the metals with a U, and of O₂, F₂ and Cl₂, each have a shift that is fitted to measured formation enthalpies.", "A label such as Cl1 counts that element's sites, in the structure's order.", "The formation energy is relative to bcc K, hcp Sc (ferromagnetic in r²SCAN+rVV10, unlike the real metal; the moments lower that metal by about 40 meV per Sc atom), Cr's fitted energy and Cl₂'s fitted energy.", "Our list of phases has no other structure of this formula, so none was compared.", "In our tests on five chlorides and bromides, the gap in r²SCAN with a U was up to 1.5 eV too narrow.", "r²SCAN+U+rVV10 can choose the wrong magnetic order, or give one to a crystal that really has none.", "With a U, an order of the d orbitals can distort a crystal far more than it really does."], "caution": "Some of these results are doubtful; see the notes after them.", "values": {"formation_energy_eV_per_atom": -2.034, "energy_above_hull_meV_per_atom": 14, "band_gap_eV": 1.55, "gap_is_direct": false, "least_direct_gap_eV": 1.6, "density_g_per_cm3": 2.36, "volume_Å3_per_atom": 27.24, "magnetic_order": "ferromagnetic", "kind_of_order_is_decided_in_this_method": false, "net_moment_μB_per_formula_unit": 4.0, "dimensions_of_bonding": 3, "is_polar": false, "nearest_neighbours_Å": {"Cr–Cl": 2.4, "Sc–Cl": 2.43, "K–Cl": 3.07}, "neighbours": {"K": "6 Cl (2 at 3.07 and 4 at 3.09 Å) [KCl₆ octahedron, angles 82 to 98°]", "Sc": "6 Cl (2 at 2.43 and 4 at 2.53 Å) [ScCl₆ octahedron, angles 80 to 101°]", "Cr": "6 Cl (2 at 2.40, 2 at 2.43 and 2 at 2.75 Å) [CrCl₆ octahedron, uneven bonds, angles 81 to 98°]", "Cl1": "1 Cr at 2.40 Å, 1 Sc at 2.53 Å (Cr–Cl–Sc 97°) and 1 K at 3.09 Å", "Cl2": "1 Sc at 2.43 Å, 1 Cr at 2.75 Å and 1 K at 3.07 Å", "Cl3": "1 Cr at 2.43 Å, 1 Sc at 2.53 Å (Cr–Cl–Sc 99°) and 1 K at 3.09 Å"}, "shortest_distances_of_other_pairs_Å": {"Sc–Cr": 3.7}, "lowest_mixture_of_other_formulas": [{"formula": "KCrCl3", "space_group": "P2_1/c", "share_of_atoms": 0.556, "formation_energy_eV_per_atom": -1.746, "structure_is_from": "our own calculations"}, {"formula": "ScCl3", "space_group": "R-3", "share_of_atoms": 0.444, "formation_energy_eV_per_atom": -2.426, "structure_is_from": "the Materials Project"}], "energy_above_that_mixture_meV_per_atom": 14}, "structure": {"cell": {"a": 6.661, "b": 10.948, "c": 13.462, "beta": 92.56}, "sites": [["K", "4a", 0, 0, 0], ["Sc", "4e", 0, 0.3362, 0.25], ["Cr", "4e", 0, 0.6744, 0.25], ["Cl", "8f", 0.1251, 0.4869, 0.8569], ["Cl", "8f", 0.1711, 0.196, 0.3647], ["Cl", "8f", 0.1847, 0.1728, 0.8477]], "relaxed_in": "r²SCAN+U+rVV10 (U = 1 eV on Cr)", "before_relaxation": {"source": "a calculated one from the Alexandria database", "space_group": "P-31c", "cell": {"a": 6.537, "c": 13.989}, "sites": [["K", "2b", 0, 0, 0], ["Sc", "2c", "1/3", "2/3", 0.25], ["Cr", "2d", "2/3", "1/3", 0.25], ["Cl", "12i", 0.0001, 0.3723, 0.1476]]}}, "notes_on_the_results": {"notes": ["The lowest orders that were compared lie within 1 meV per magnetic atom of each other, so in this method the crystal would order only below about 10 K, if at all, unless other pairs of spins couple more strongly.", "The crystal's relaxation began in space group P-31c with 18 atoms in the primitive cell, and didn't keep that symmetry.", "Through its 6 Cl, Sc shares edges with 3 Cr. Through its 6 Cl, Cr shares edges with 3 Sc. That count leaves out K.", "The magnetic order is undecided, since the lowest states are too close to rank with confidence.", "Occupations of the d shells' natural orbitals, out of 1 for each spin, with U = 1 eV on Cr: Cr, majority 0.99 × 3, 0.98, 0.26 and minority 0.17, 0.09, 0.05, 0.04 × 2.", "The electrons with a U may settle in several states, and this is the lowest that a search found in this cell. The orbitals with a U have less symmetry than the starting structure, and the atoms were free to follow.", "The band gap is indirect, from Γ to a point near k = (0.19, 1, −0.34). Both edges of the gap belong to the majority spin. The least direct gap within one spin lies at a point near k = (0.23, 0.61, 0.42). Here k is in the reciprocal axes of the conventional cell."]}, "run_times": {"relaxation_and_ground_state": ["The learned potential PET-OMat, first guess at the structure, which DFT may not use (18 atoms): 8 s on 4 vCPUs (AMD EPYC).", "r²SCAN+U+rVV10 single point (18 atoms, 32 k-points, spin-polarised): 94 s on 4 vCPUs (Intel Xeon).", "r²SCAN+U+rVV10 search for the lowest filling of the orbitals, 3 runs (18 atoms, spin-polarised, light settings): from 36 s (9 k-points) to 7.8 min (12 k-points) on 4 vCPUs (Intel Xeon), summing to 11 min.", "r²SCAN+U+rVV10 single point, 11 runs (18 atoms, spin-polarised): from 24 s (12 k-points, light settings) to 62 s (32 k-points) on 4 vCPUs (Intel Xeon), summing to 7.5 min.", "r²SCAN+U+rVV10 single point, 12 runs (spin-polarised): from 9 s (36 atoms, 8 k-points, light settings) to 68 s (18 atoms, 96 k-points) on 16 vCPUs, summing to 4.5 min.", "r²SCAN+U+rVV10 relaxation, 2 runs (18 atoms, spin-polarised, 7 steps): 14 s (24 k-points) and 18 s (48 k-points) on 16 vCPUs (AMD EPYC).", "r²SCAN+U+rVV10 single point with band energies, 2 runs (18 atoms, 96 k-points, spin-polarised): 20 s (bands at 53 k-points) and 43 s (bands at 51 k-points) on 16 vCPUs.", "Together these used 3.0 vCPU-hours."]}}